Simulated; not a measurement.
{"formula": "BaAgRhF6", "space_group": "P312", "property": "band gap under pressure", "method": {"name": "r²SCAN, from cells of slightly less and more volume with the shape and atoms relaxed, at 0 K", "program": "dft", "known_error": "In our tests of r²SCAN on nine mostly stiff crystals without moments, the gap's dE/d ln V was on average 1.0 eV from the measured one and its dE/dP 7 meV per GPa, though a soft crystal's error per GPa can be many times that."}, "notes": ["The remaining notes are on the crystal's structure and ground state.", "r²SCAN puts Cu's and Ag's filled d levels too high, so such a compound's gap is typically 1 to 2 eV too narrow, and can close."], "caution": "Some of these results are doubtful; see the notes after them.", "values": {"gap_slope_with_pressure_meV_per_GPa": 16.0, "gap_slope_with_log_volume_eV": -0.8, "least_direct_gap_slope_with_log_volume_eV": -0.66, "hydrostatic_bulk_modulus_GPa": 50.0}, "structure": {"cell": {"a": 5.883, "c": 5.257}, "sites": [["Ag", "1a", 0, 0, 0], ["Ba", "1d", "1/3", "2/3", 0.5], ["Rh", "1e", "2/3", "1/3", 0], ["F", "6l", 0.389, 0.0548, 0.7859]], "relaxed_in": "r²SCAN", "starting_structure": "a calculated one from the Alexandria database"}, "ground_state": {"method": "r²SCAN", "program": "dft", "energy_above_hull_meV_per_atom": 59, "band_gap_eV": 2.59, "magnetic_order": "none"}, "notes_on_the_results": {"notes": ["With 2% less and more volume (steps of 0.02 in ln V), and the shape and atoms relaxed, the pressure changes by +1.02 and −0.98 GPa, which is a bulk modulus of 50.0 GPa. Each 1% of volume changes a by 0.10% and c by 0.80%.", "The r²SCAN gap changes by +16 meV when squeezed and by −16 meV when stretched, so dE/d ln V is −0.80 eV and dE/dP is 16.0 meV per GPa.", "The least direct gap changes by +13 meV when squeezed and by −13 meV when stretched, so its dE/d ln V is −0.66 eV and its dE/dP is 13.3 meV per GPa.", "A slope of under 1 eV in the volume is within the method's error, so even its sign is unsure."]}, "run_times": {"this_property": ["r²SCAN relaxation in a fixed cell, 7 runs (9 atoms, 7×7×7 k-mesh): from 8 s (1 step) to 15 s (3 steps) on 16 vCPUs (AMD EPYC), summing to 85 s.", "r²SCAN single point with band energies, 3 runs (9 atoms, 80 k-points, bands at 41 k-points): 13 to 14 s each on 4 vCPUs (AMD EPYC), summing to 41 s.", "Together these used 25 vCPU-minutes."]}}